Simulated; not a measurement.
{"formula": "MgV4O10", "space_group": "P-1", "property": "orbital make-up of the electronic states", "method": {"name": "r²SCAN+U (U = 1 eV on V), with Löwdin's projections of the states", "program": "our DFT code", "known_error": "In our tests on eleven compounds of Cr to Ni, VASP's U, which acts on other orbitals than our DFT code's, gave the d states 1 to 9 points more of the valence edge, in one made the lowest empty state another band's, and moved the d states' centre up by up to 0.4 eV and the anion's p down by up to 0.6 in the five where those were compared, while another choice of orbitals often changes a share by 10 to 60% of itself."}, "notes": ["Our DFT code projects the states on free atoms' orbitals, made orthogonal by Löwdin's method, and our own script averages over energy, so counts and shares are approximate.", "A shell's centre is the mean energy of the middle 80% of its filled states, over all its element's atoms, and its marks are the means around their 10% and 90% points. Its count includes its share of the bonds, so a formally empty shell has one too.", "What a shell has below the lowest energy that is counted, as in the 2s bands of N, O and F, is left out, so its count can be short.", "Energies are from the valence-band top, and states are counted down to −12 eV. A shell may have gaps between its marks, so its centre is a mean and needn't be a level. Weight in a distant band can pull a mark far out, and the centre too.", "The U lowers the filled states of the shell that it acts on and raises the empty ones, so these figures depend on its size.", "The shares of the highest filled and the lowest empty state are means over any states that are degenerate with them. Those within 0.3 eV can differ, since a flatter band nearby can outweigh that state.", "The rest of the states lies in shells that aren't named, such as most elements' outer s, or in no orbital, as between the atoms. Most metals' empty p shells aren't projected on, so their neighbours' counts and shares take in part of that weight.", "The remaining notes are on the crystal's structure and ground state.", "r²SCAN+U can choose the wrong magnetic order, or give one to a crystal that really has none.", "A U can give moments to a compound with one d electron that really has none, as it does the metal SrVO₃, and VO₂, whose ions really pair."], "caution": "The crystal's structure or ground state is in some doubt; see the notes after the results.", "structure": {"cell": {"a": 4.946, "b": 5.268, "c": 7.766, "alpha": 101.8, "beta": 108.23, "gamma": 99.89}, "sites": [["Mg", "1a", 0, 0, 0], ["V", "2i", 0.1553, 0.5965, 0.2072], ["V", "2i", 0.3328, 0.7756, 0.6814], ["O", "2i", 0.057, 0.7481, 0.7789], ["O", "2i", 0.1462, 0.354, 0.9536], ["O", "2i", 0.1866, 0.7742, 0.4499], ["O", "2i", 0.388, 0.9419, 0.1872], ["O", "2i", 0.4772, 0.5123, 0.6943]], "relaxed_in": "r²SCAN+U (U = 1 eV on V)", "starting_structure": "a calculated one from the Materials Project"}, "values": {"filled_shells": {"V 3d": {"electrons_per_atom": 2.9, "centre_eV": -4.17, "lower_mark_eV": -5.7, "upper_mark_eV": -0.9}, "O 2p": {"electrons_per_atom": 4.8, "centre_eV": -3.66, "lower_mark_eV": -5.5, "upper_mark_eV": -1.9}}, "shares_within_0.3_eV_of_the_valence_band_top_percent": {"V 3d": 73, "O 2p": 25, "the rest": 2}, "shares_within_0.3_eV_of_the_conduction_band_bottom_percent": {"V 3d": 83, "O 2p": 14, "the rest": 2}, "shares_of_the_highest_filled_state_percent": {"V 3d": 67, "O 2p": 31, "the rest": 2}, "shares_of_the_lowest_empty_state_percent": {"V 3d": 87, "O 2p": 11, "the rest": 1}, "other_spins_edge_below_the_valence_band_top_eV": 1.54, "other_spins_edge_above_the_conduction_band_bottom_eV": 0.51, "top_and_bottom_have_opposite_spins": false}, "ground_state": {"method": "r²SCAN+U", "program": "our DFT code", "energy_above_hull_meV_per_atom": 17, "magnetic_order": "ferromagnetic", "kind_of_order_is_decided_in_this_method": false}, "notes_on_the_results": {"notes": ["The remaining notes are on the crystal's structure and ground state.", "Learned potentials relaxed some other structures of this formula and put them higher, and DFT didn't calculate them, so one may still be lower.", "The magnetic order is undecided, since the lowest states are too close to rank with confidence.", "The gap depends on the order: in r²SCAN+U and on the same k-points, another state, with opposed spins and no net moment, has a gap that is 0.22 eV wider.", "The electrons with a U may settle in several states, and this is the lowest that a search found in this cell."]}, "run_times": {"this_property": ["Our DFT code, r²SCAN+U single point with density of states (15 atoms, 120 k-points, 1,056-point k-mesh for the density of states, spin-polarised): 52 s on 16 vCPUs (AMD EPYC)."]}}